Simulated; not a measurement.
{"material": "Ru(0001) on Ta₃N₅(011) (pseudobrookite structure)", "family": "metal films on covalent crystals", "design": {"metal": "Ru(0001)", "substrate": "Ta3N5(011)"}, "interface": "Ru(0001) on Ta₃N₅(011) (pseudobrookite structure)", "metal_structure": "hcp", "model": "A clean film on a clean face, at 0 K. It is strained to a common cell with at least six of its atoms to a layer, and never to a smaller one or a multiple of that, even where the two lattices match, so it usually meets the face at many different sites. The work of adhesion is the work to part them, or twice the metal's surface energy if that is less. The contact angle follows from it by the Young–Dupré equation.", "method": "r²SCAN+rVV10 with PAW at 450 eV, in the DFT code. The learned potential PET-MAD searched for the face's reconstruction and the film's placing, and DFT relaxed the lowest that it found, with the ceramic's lower half held and the film's outer layers rigid. There is no dipole correction. Each material's crystal and surface energy, and an insulator's band edges, were calculated once beforehand, and aren't among this design's timed runs.", "check_against_measurements": {"summary": "This method failed its check. The work of adhesion was compared with published wetting, mostly read at second hand. Nearly all is of liquid drops, whose works were divided by 0.78, the median ratio of the liquids' measured tensions to the calculated surface energies. On 27 pairs, changes were 0.65 J/m² off, where 0.45 was allowed and predicting none gives 0.61, and the values were 0.7 J/m² too high on average, perhaps because the measured faces were oxidised. Changes of metal on one crystal were 0.44 off, against 0.70, and changes of crystal 0.92, against 0.36. The angle was not scored, and the height and the barrier are unchecked. Only six of the listed crystals were compared, and no film of Sb, Bi or a compound.", "properties": {}}, "warnings": ["A barrier below about 1 eV may be no barrier at all, since r²SCAN's Fermi level stops near its own conduction edge, which lies up to 0.8 eV below HSE06's."], "work_of_adhesion_J_per_m2": 2.18, "work_to_part_J_per_m2": 2.18, "work_to_part_before_sides_relax_J_per_m2": 2.92, "work_to_part_by_PET_MAD_J_per_m2": 1.53, "given_back_as_sides_relax_J_per_m2": {"film": 0.16, "ceramic": 0.58}, "contact_angle_degrees": 109, "metal_surface_energy_J_per_m2": 3.24, "ceramic_surface_energy_mean_of_both_faces_J_per_m2": 1.81, "first_layer_above_highest_ceramic_atom_angstrom": 1.41, "first_layer_to_nearest_ceramic_atom": {"Ru–N": {"least_angstrom": 2.0, "mean_angstrom": 2.57, "film_atoms": 18, "film_atoms_near_the_least": 11, "near_means_within_angstrom": 0.35}, "Ru–Ta": {"least_angstrom": 2.56, "mean_angstrom": 3.16, "film_atoms": 18, "film_atoms_near_the_least": 5, "near_means_within_angstrom": 0.35}}, "in_the_top_angstrom_of_a_cell_of_the_bare_face": "2 N and 1 Ta", "area_angstrom2": 112.2, "film_principal_strains": [0.0355, -0.0432], "angle_as_laid_between_film_shortest_in_plane_bond_and_face_shortest_repeat_degrees": 0.0, "k_mesh": [3, 2, 1], "electron_barrier_with_HSE06_edges_eV": 0.38, "ceramic_HSE06_gap_on_its_mesh_eV": 2.29, "barrier_range_over_the_middle_atoms_eV": 0.82, "barrier_definition": "The bulk's HSE06 conduction edge, lined up on the electrostatic potential at the slab's middle atoms, less the slab's r²SCAN+rVV10 Fermi level. The range is the span of those atoms' line-ups. That span is between single sites of a thin, relaxed slab, and isn't the mean's error. In 173 test designs the innermost atoms alone moved the mean by at most about 0.25 eV.", "bulk_HSE06_and_r2SCAN_edges_seconds_on_16_CPUs": 50, "crystals": ["Ta₃N₅ is indexed in Cmcm, with a = 3.869 Å, b = 10.242 Å, c = 10.269 Å, as DFT relaxed it. It started from the Crystallography Open Database's entry 1005006, which PET-MAD relaxed first."], "structure_relaxed_by_PET_MAD": {"cell_angstrom": [[7.737, 0.0, 0.0], [0.0, 14.504, 0.0], [0.0, 0.0, 30.084]], "elements": ["N", "N", "Ta", "Ta", "N", "N", "N", "N", "Ta", "Ta", "N", "N", "Ta", "Ta", "N", "N", "N", "N", "Ta", "Ta", "N", "N", "Ta", "Ta", "N", "N", "N", "N", "Ta", "Ta", "N", "N", "N", "N", "Ta", "Ta", "N", "N", "N", "N", "Ta", "Ta", "N", "N", "Ta", "Ta", "N", "N", "N", "N", "Ta", "Ta", "N", "N", "Ta", "Ta", "N", "N", "N", "N", "Ta", "Ta", "N", "N", "N", "N", "Ta", "Ta", "N", "N", "N", "N", "Ta", "Ta", "N", "N", "Ta", "Ta", "N", "N", "N", "N", "Ta", "Ta", "N", "N", "Ta", "Ta", "N", "N", "N", "N", "Ta", "Ta", "N", "N", "Ru", "Ru", "Ru", "Ru", "Ru", "Ru", "Ru", "Ru", "Ru", "Ru", "Ru", "Ru", "Ru", "Ru", "Ru", "Ru", "Ru", "Ru", "Ru", "Ru", "Ru", "Ru", "Ru", "Ru", "Ru", "Ru", "Ru", "Ru", "Ru", "Ru", "Ru", "Ru", "Ru", "Ru", "Ru", "Ru", "Ru", "Ru", "Ru", "Ru", "Ru", "Ru", "Ru", "Ru", "Ru", "Ru", "Ru", "Ru", "Ru", "Ru", "Ru", "Ru", "Ru", "Ru", "Ru", "Ru", "Ru", "Ru", "Ru", "Ru", "Ru", "Ru", "Ru", "Ru", "Ru", "Ru", "Ru", "Ru", "Ru", "Ru", "Ru", "Ru"], "positions_angstrom": [[3.867, 0.486, 5.5], [7.736, 0.486, 5.5], [1.933, 0.305, 6.056], [5.802, 0.305, 6.056], [7.736, 6.814, 6.424], [3.868, 6.814, 6.424], [1.934, 9.302, 6.699], [5.802, 9.302, 6.699], [7.737, 8.591, 7.091], [3.868, 8.591, 7.091], [1.933, 13.097, 6.981], [5.802, 13.097, 6.981], [1.934, 11.202, 7.47], [5.802, 11.202, 7.47], [7.736, 3.656, 7.608], [3.868, 3.656, 7.608], [7.737, 10.793, 7.864], [3.868, 10.793, 7.864], [1.933, 3.276, 8.118], [5.802, 3.276, 8.118], [1.933, 1.162, 7.839], [5.802, 1.162, 7.839], [7.736, 5.824, 8.02], [3.868, 5.824, 8.02], [1.934, 5.338, 8.497], [5.802, 5.338, 8.497], [7.737, 7.782, 8.84], [3.868, 7.782, 8.84], [1.934, 14.047, 8.973], [5.802, 14.047, 8.973], [1.934, 11.832, 9.39], [5.802, 11.832, 9.39], [7.737, 13.71, 9.492], [3.868, 13.71, 9.492], [7.737, 11.438, 9.862], [3.868, 11.438, 9.862], [1.933, 3.105, 10.029], [5.802, 3.105, 10.029], [7.737, 5.566, 10.435], [3.868, 5.566, 10.435], [1.934, 5.056, 10.703], [5.803, 5.056, 10.703], [0.0, 9.701, 10.712], [3.869, 9.701, 10.712], [0.0, 7.664, 10.85], [3.869, 7.664, 10.85], [1.934, 0.124, 11.139], [5.803, 0.124, 11.139], [1.934, 7.185, 11.331], [5.803, 7.185, 11.331], [-0.001, 14.159, 11.662], [3.867, 14.164, 11.661], [0.005, 12.135, 11.803], [3.871, 12.153, 11.811], [1.945, 2.191, 11.794], [5.79, 2.19, 11.794], [7.737, 1.728, 12.119], [3.868, 1.717, 12.116], [1.956, 4.126, 12.446], [5.794, 4.127, 12.445], [7.737, 10.41, 12.661], [3.868, 10.413, 12.657], [7.736, 8.194, 12.952], [3.867, 8.193, 12.92], [1.936, 10.119, 13.195], [5.798, 10.121, 13.193], [1.938, 7.878, 13.395], [5.8, 7.878, 13.395], [7.735, 14.026, 13.702], [3.866, 14.067, 13.792], [1.956, 1.932, 14.039], [5.779, 1.932, 14.037], [7.738, 1.512, 14.424], [3.87, 1.523, 14.567], [1.887, 6.096, 14.323], [5.846, 6.098, 14.325], [1.936, 4.001, 14.374], [5.802, 4.002, 14.373], [7.735, 11.053, 14.757], [3.867, 11.162, 14.702], [7.736, 3.625, 14.872], [3.868, 3.631, 14.909], [1.93, 10.619, 15.243], [5.802, 10.62, 15.242], [2.09, 8.599, 15.349], [5.649, 8.601, 15.349], [7.735, 13.206, 15.484], [3.867, 13.151, 15.49], [1.908, 12.597, 15.953], [5.827, 12.596, 15.956], [7.737, 0.613, 16.109], [3.877, 0.591, 16.311], [1.966, 6.84, 16.127], [5.768, 6.843, 16.128], [7.738, 6.813, 16.723], [3.869, 6.203, 16.834], [12.881, 10.078, 18.187], [10.322, 10.08, 18.185], [11.602, 7.754, 18.189], [12.878, 5.235, 18.192], [7.732, 10.152, 18.194], [8.967, 7.802, 18.372], [10.328, 5.231, 18.19], [11.604, 2.881, 18.231], [12.86, 0.516, 18.136], [6.5, 7.801, 18.377], [7.733, 5.271, 18.118], [9.018, 2.941, 18.241], [10.343, 0.52, 18.136], [11.603, 12.495, 18.293], [6.453, 2.942, 18.241], [7.733, 0.504, 18.1], [9.091, 12.519, 18.042], [6.375, 12.519, 18.044], [11.602, 10.94, 20.309], [9.026, 11.019, 20.255], [10.332, 8.591, 20.339], [11.602, 6.162, 20.324], [6.441, 11.018, 20.255], [7.735, 8.669, 20.405], [9.019, 6.085, 20.3], [10.308, 3.72, 20.32], [11.602, 1.298, 20.248], [12.871, 8.591, 20.34], [6.449, 6.083, 20.3], [7.734, 3.73, 20.331], [9.013, 1.295, 20.248], [10.285, 13.431, 20.251], [12.898, 3.72, 20.32], [6.454, 1.296, 20.248], [7.734, 13.384, 20.164], [12.921, 13.432, 20.252], [12.892, 10.156, 22.456], [10.313, 10.156, 22.456], [11.603, 7.738, 22.456], [12.892, 5.321, 22.456], [7.734, 10.156, 22.456], [9.024, 7.738, 22.456], [10.313, 5.321, 22.456], [11.603, 2.904, 22.456], [12.892, 0.486, 22.456], [6.444, 7.738, 22.456], [7.734, 5.321, 22.456], [9.024, 2.904, 22.456], [10.313, 0.486, 22.456], [11.603, 12.573, 22.456], [6.444, 2.904, 22.456], [7.734, 0.486, 22.456], [9.024, 12.573, 22.456], [6.444, 12.573, 22.456], [11.603, 10.961, 24.584], [9.024, 10.961, 24.584], [10.313, 8.544, 24.584], [11.603, 6.127, 24.584], [6.444, 10.961, 24.584], [7.734, 8.544, 24.584], [9.024, 6.127, 24.584], [10.313, 3.709, 24.584], [11.603, 1.292, 24.584], [12.892, 8.544, 24.584], [6.444, 6.127, 24.584], [7.734, 3.709, 24.584], [9.024, 1.292, 24.584], [10.313, 13.379, 24.584], [12.892, 3.709, 24.584], [6.444, 1.292, 24.584], [7.734, 13.379, 24.584], [12.892, 13.379, 24.584]]}, "structure_relaxed_by_DFT": {"cell_angstrom": [[7.737, 0.0, 0.0], [0.0, 14.504, 0.0], [0.0, 0.0, 30.084]], "elements": ["N", "N", "Ta", "Ta", "N", "N", "N", "N", "Ta", "Ta", "N", "N", "Ta", "Ta", "N", "N", "N", "N", "Ta", "Ta", "N", "N", "Ta", "Ta", "N", "N", "N", "N", "Ta", "Ta", "N", "N", "N", "N", "Ta", "Ta", "N", "N", "N", "N", "Ta", "Ta", "N", "N", "Ta", "Ta", "N", "N", "N", "N", "Ta", "Ta", "N", "N", "Ta", "Ta", "N", "N", "N", "N", "Ta", "Ta", "N", "N", "N", "N", "Ta", "Ta", "N", "N", "N", "N", "Ta", "Ta", "N", "N", "Ta", "Ta", "N", "N", "N", "N", "Ta", "Ta", "N", "N", "Ta", "Ta", "N", "N", "N", "N", "Ta", "Ta", "N", "N", "Ru", "Ru", "Ru", "Ru", "Ru", "Ru", "Ru", "Ru", "Ru", "Ru", "Ru", "Ru", "Ru", "Ru", "Ru", "Ru", "Ru", "Ru", "Ru", "Ru", "Ru", "Ru", "Ru", "Ru", "Ru", "Ru", "Ru", "Ru", "Ru", "Ru", "Ru", "Ru", "Ru", "Ru", "Ru", "Ru", "Ru", "Ru", "Ru", "Ru", "Ru", "Ru", "Ru", "Ru", "Ru", "Ru", "Ru", "Ru", "Ru", "Ru", "Ru", "Ru", "Ru", "Ru", "Ru", "Ru", "Ru", "Ru", "Ru", "Ru", "Ru", "Ru", "Ru", "Ru", "Ru", "Ru", "Ru", "Ru", "Ru", "Ru", "Ru", "Ru"], "positions_angstrom": [[3.867, 0.486, 5.5], [7.736, 0.486, 5.5], [1.933, 0.305, 6.056], [5.802, 0.305, 6.056], [7.736, 6.814, 6.424], [3.868, 6.814, 6.424], [1.934, 9.302, 6.699], [5.802, 9.302, 6.699], [7.737, 8.591, 7.091], [3.868, 8.591, 7.091], [1.933, 13.097, 6.981], [5.802, 13.097, 6.981], [1.934, 11.202, 7.47], [5.802, 11.202, 7.47], [7.736, 3.656, 7.608], [3.868, 3.656, 7.608], [7.737, 10.793, 7.864], [3.868, 10.793, 7.864], [1.933, 3.276, 8.118], [5.802, 3.276, 8.118], [1.933, 1.162, 7.839], [5.802, 1.162, 7.839], [7.736, 5.824, 8.02], [3.868, 5.824, 8.02], [1.934, 5.338, 8.497], [5.802, 5.338, 8.497], [7.737, 7.782, 8.84], [3.868, 7.782, 8.84], [1.934, 14.047, 8.973], [5.802, 14.047, 8.973], [1.934, 11.832, 9.39], [5.802, 11.832, 9.39], [7.737, 13.71, 9.492], [3.868, 13.71, 9.492], [7.737, 11.438, 9.862], [3.868, 11.438, 9.862], [1.933, 3.105, 10.029], [5.802, 3.105, 10.029], [7.737, 5.566, 10.435], [3.868, 5.566, 10.435], [1.934, 5.056, 10.703], [5.803, 5.056, 10.703], [0.0, 9.701, 10.712], [3.869, 9.701, 10.712], [0.0, 7.664, 10.85], [3.869, 7.664, 10.85], [1.934, 0.124, 11.139], [5.803, 0.124, 11.139], [1.934, 7.185, 11.331], [5.803, 7.185, 11.331], [-0.0, 14.14, 11.67], [3.868, 14.145, 11.684], [-0.001, 12.127, 11.794], [3.869, 12.145, 11.8], [1.943, 2.188, 11.789], [5.793, 2.188, 11.789], [7.737, 1.719, 12.106], [3.868, 1.71, 12.109], [1.948, 4.134, 12.421], [5.79, 4.134, 12.421], [7.737, 10.398, 12.68], [3.868, 10.409, 12.676], [7.737, 8.195, 12.938], [3.868, 8.194, 12.912], [1.936, 10.084, 13.198], [5.8, 10.084, 13.199], [1.938, 7.888, 13.382], [5.798, 7.888, 13.382], [7.737, 14.02, 13.701], [3.868, 14.065, 13.784], [1.954, 1.924, 13.994], [5.782, 1.924, 13.994], [7.736, 1.51, 14.408], [3.868, 1.525, 14.527], [1.886, 6.08, 14.286], [5.85, 6.08, 14.287], [1.933, 4.029, 14.345], [5.803, 4.029, 14.344], [7.737, 11.026, 14.791], [3.868, 11.17, 14.703], [7.737, 3.603, 14.831], [3.868, 3.626, 14.86], [1.953, 10.633, 15.302], [5.783, 10.633, 15.302], [2.078, 8.582, 15.331], [5.657, 8.582, 15.331], [7.737, 13.22, 15.474], [3.868, 13.195, 15.526], [1.906, 12.624, 15.942], [5.83, 12.624, 15.941], [7.736, 0.626, 16.109], [3.868, 0.639, 16.294], [1.973, 6.836, 16.085], [5.761, 6.836, 16.085], [7.736, 6.837, 16.702], [3.867, 6.24, 16.752], [12.897, 10.087, 18.132], [10.309, 10.086, 18.133], [11.603, 7.749, 18.158], [12.857, 5.229, 18.167], [7.735, 10.143, 18.166], [8.967, 7.759, 18.357], [10.351, 5.229, 18.167], [11.604, 2.873, 18.193], [12.858, 0.494, 18.111], [6.502, 7.759, 18.358], [7.735, 5.354, 18.086], [9.012, 2.952, 18.201], [10.349, 0.494, 18.111], [11.603, 12.471, 18.266], [6.458, 2.952, 18.201], [7.735, 0.478, 18.108], [9.087, 12.513, 18.046], [6.382, 12.513, 18.045], [11.603, 10.951, 20.301], [9.027, 10.986, 20.229], [10.336, 8.586, 20.302], [11.604, 6.165, 20.304], [6.442, 10.986, 20.228], [7.735, 8.655, 20.38], [9.023, 6.082, 20.277], [10.307, 3.714, 20.266], [11.604, 1.28, 20.218], [12.871, 8.586, 20.302], [6.446, 6.082, 20.277], [7.735, 3.723, 20.291], [9.019, 1.295, 20.218], [10.3, 13.412, 20.237], [12.9, 3.714, 20.266], [6.451, 1.295, 20.218], [7.735, 13.38, 20.182], [12.907, 13.412, 20.236], [12.893, 10.147, 22.392], [10.314, 10.147, 22.392], [11.604, 7.729, 22.392], [12.893, 5.312, 22.392], [7.735, 10.147, 22.392], [9.024, 7.729, 22.392], [10.314, 5.312, 22.392], [11.604, 2.895, 22.392], [12.893, 0.478, 22.392], [6.445, 7.729, 22.392], [7.735, 5.312, 22.392], [9.024, 2.895, 22.392], [10.314, 0.478, 22.392], [11.604, 12.564, 22.392], [6.445, 2.895, 22.392], [7.735, 0.478, 22.392], [9.024, 12.564, 22.392], [6.445, 12.564, 22.392], [11.604, 10.952, 24.52], [9.024, 10.952, 24.52], [10.314, 8.535, 24.52], [11.604, 6.118, 24.52], [6.445, 10.952, 24.52], [7.735, 8.535, 24.52], [9.024, 6.118, 24.52], [10.314, 3.7, 24.52], [11.604, 1.283, 24.52], [12.893, 8.535, 24.52], [6.445, 6.118, 24.52], [7.735, 3.7, 24.52], [9.024, 1.283, 24.52], [10.314, 13.37, 24.52], [12.893, 3.7, 24.52], [6.445, 1.283, 24.52], [7.735, 13.37, 24.52], [12.893, 13.37, 24.52]]}, "run_times": ["search of a film's placings with PET-MAD (168 atoms): 140 s on 16 vCPUs (Intel Xeon).", "r²SCAN+rVV10 relaxation of a slab, 5 runs (72 to 168 atoms): 67 to 630 s each on 16 vCPUs (Intel Xeon).", "r²SCAN+rVV10 levels of a slab (168 atoms): 187 s on 16 vCPUs (Intel Xeon)."]}